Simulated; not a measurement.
{"formula": "VPd6Au", "space_group": "P4/mmm", "property": "plasma frequency and Fermi velocity", "method": {"name": "r²SCAN", "program": "The DFT code and BoltzTraP2 26.3.1", "known_error": "In our tests on 28 metals, its plasma frequencies missed the measured ones by 13% in the median and were mostly too high, most of all in the magnets Fe and FeSn, at 1.7 and 2.6 times the measured."}, "notes": ["BoltzTraP2 interpolated the bands from 3919 irreducible k-points. The sums over the Fermi surface are at 300 K, without spin–orbit coupling. The plasma frequency is Drude's, unscreened. All electrons are taken to have one mean free path λ, which isn't calculated. Correlations that make electrons heavier are left out.", "These are the figures of the magnetic order that is given, and can change much with that order.", "The remaining notes are on the crystal's structure and ground state.", "r²SCAN can give a metal moments that are too large, or that the real one lacks, and can choose the wrong order."], "values": {"plasma_frequency_eV": 3.81, "rms_fermi_velocity_1e5_m_per_s": 2.88, "resistivity_times_mean_free_path_1e-16_ohm_m2": 11.3, "lowest_plasma_frequency_eV": 2.59, "highest_plasma_frequency_eV": 4.3, "resistivity_times_mean_free_path_along_best_axis_1e-16_ohm_m2": 9.34, "resistivity_times_mean_free_path_along_worst_axis_1e-16_ohm_m2": 19.9}, "structure": {"cell": {"a": 3.899, "c": 7.885}, "sites": [["V", "1a", 0, 0, 0], ["Pd", "1c", 0.5, 0.5, 0], ["Pd", "1d", 0.5, 0.5, 0.5], ["Pd", "4i", 0, 0.5, 0.2366], ["Au", "1b", 0, 0, 0.5]], "relaxed_in": "r²SCAN", "starting_structure": "a calculated one from the Alexandria database"}, "ground_state": {"method": "r²SCAN", "program": "dft", "energy_above_hull_meV_per_atom": 0, "magnetic_order": "antiferromagnetic"}, "notes_on_the_results": {"notes": ["The plasma frequency is 4.30 eV in the ab plane and 2.59 along c, with a root mean square of 3.81. On their own k-mesh, these sums have 1.01 states per eV and atom at the Fermi level.", "The resistivity times λ is 9.34 × 10⁻¹⁶ Ω m² in the ab plane and 19.9 along c, with a harmonic mean of 11.3."]}, "run_times": {"this_property": ["r²SCAN single point with band energies, 34 runs (16 atoms, 392 k-points, spin-polarised): from 28 s (bands at 38 k-points) to 1.7 min (bands at 278 k-points) on 16 vCPUs, summing to 34 min.", "BoltzTraP2, band interpolation and Boltzmann transport, 5 runs (16 atoms, 28 bands): from 7 s (38 irreducible k-points) to 31 s (1,391 irreducible k-points) on 4 vCPUs (AMD EPYC), summing to 67 s.", "BoltzTraP2, band interpolation and Boltzmann transport (16 atoms, 28 bands, 3,919 irreducible k-points): 95 s on 32 vCPUs (AMD EPYC).", "Together these used 10 vCPU-hours."]}}